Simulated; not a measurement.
{"material": "amorphous Mg₀.₆Y₀.₄O₁.₀₃N₀.₁₁ on GaN", "family": "amorphous insulators on GaN and silicon carbide", "design": {"channel": "GaN", "host": "Mg", "guest": "Y", "share": 0.4, "nitrogen": 0.1}, "what": "one cell of amorphous Mg₀.₆Y₀.₄O₁.₀₃N₀.₁₁", "formula": "Mg33Y22N6O57", "method": "Quenched from the melt with the learned potential PET-MAD, which also gave the vibrations, and relaxed with its cell in r²SCAN (our DFT code). The gap with vibrations is from one snapshot, so its difference from the gap at rest is noisy. A gap is at Γ. It passes over one filled level for every 20 anions, and up to as many empty ones that are spread over fewer than ten atoms. The optical permittivity is from r²SCAN in VASP.", "check_against_measurements": {"summary": "Barriers for holes were compared with 18 photoemission values from three groups, mostly of simple oxides on GaN. A change of insulator within one group's values was 0.63 eV off, against 1.03 eV for predicting no change, but among the metal oxides alone it was hardly better than predicting no change. Barriers for electrons failed the same check (1.6 eV off, no better than no change), and oxynitrides, the interface's own dipole and the other properties are unchecked.", "properties": {"barrier for holes": {"bar": "missed, with an error in a change of 0.63 eV, where 0.5 was allowed and predicting no change gives 1.03", "least_change_taken_as_resolved": "0.65 eV"}}, "failed": {"barrier for electrons": "an error in a change of 1.63 eV, against a bar of 0.50 and 1.60 for predicting no change"}}, "known_limit": "Against 12 measured cases on GaN and SiC, ten of this method's conduction edges were within about 0.8 eV, as often high as low. MgO's was about 3 eV too low, and that of an oxide of Al and Ti 1.5 eV too high. So a change in the barrier for electrons between insulators was no better than predicting none.", "caveats": ["By our own rule, a cell is partly crystallised if its cations' strongest Bragg peak is over half a perfect crystal's. Glassy ones have 0.15 to 0.4 of it, and some lie between.", "The hybrid's gaps of these glasses can miss those of real films by about 2 eV either way. Silica's is 9.9 eV against a measured 8.9 (Afanas'ev and Stesmans, 2000), and MgO's barriers on GaN are 2.3 eV for holes and 0.1 for electrons, against a measured 1.2 and 2.8 (Supardan and colleagues, 2019)."], "quench_ps": 14.1, "partly_crystallised": false, "density_g_cm3": 4.009, "optical_permittivity_zz": 3.64, "gap_ev": {"r2scan": 2.865, "hse06": 3.64, "dielectric_dependent_pbe0": 4.554, "dielectric_dependent_pbe0_with_vibrations": 4.357}, "cations": {"Mg": {"anions_around": 4.576, "median_bond_angstrom": 2.055}, "Y": {"anions_around": 6.318, "median_bond_angstrom": 2.302}}, "largest_force_left_ev_angstrom": 0.028, "structure_from_learned_potential": {"lattice_angstrom": [[11.577, 0.0, 0.0], [0.0, 11.577, 0.0], [0.0, 0.0, 11.577]], "sites_fractional": [["O", 0.1254, 0.8208, 0.1874], ["Mg", 0.2066, 0.8411, 0.0215], ["O", 0.6826, 0.169, 0.4062], ["O", 0.7947, 0.2096, 0.0617], ["Mg", 0.3653, 0.5455, 0.3991], ["O", 0.5978, 0.0463, 0.2041], ["Mg", 0.9236, 0.3877, 0.6513], ["Y", 0.5649, 0.4788, 0.2115], ["O", 0.6005, 0.0165, 0.6817], ["Mg", 0.3359, 0.5348, 0.0379], ["Y", 0.2941, 0.943, 0.2717], ["O", 0.8142, 0.9283, 0.0759], ["N", 0.7816, 0.2851, 0.6004], ["Y", 0.8651, 0.5021, 0.2318], ["O", 0.4981, 0.314, 0.8024], ["O", 0.9936, 0.7787, 0.9457], ["O", 0.729, 0.3828, 0.8888], ["O", 0.5255, 0.8111, 0.5812], ["Mg", 0.4531, 0.9644, 0.5881], ["Mg", 0.1998, 0.6688, 0.872], ["O", 0.5341, 0.275, 0.0981], ["O", 0.2482, 0.8033, 0.6365], ["O", 0.0562, 0.974, 0.6977], ["O", 0.9004, 0.871, 0.3535], ["O", 0.2147, 0.6579, 0.0409], ["Mg", 0.8446, 0.7679, 0.0366], ["Y", 0.6697, 0.2171, 0.219], ["Y", 0.2212, 0.0975, 0.0287], ["Mg", 0.2165, 0.9214, 0.772], ["Mg", 0.9861, 0.1393, 0.7242], ["Y", 0.1117, 0.4554, 0.3864], ["Mg", 0.8185, 0.4887, 0.9846], ["O", 0.1782, 0.3303, 0.2548], ["Mg", 0.6472, 0.328, 0.4519], ["Mg", 0.1713, 0.3037, 0.5897], ["Y", 0.9762, 0.963, 0.2087], ["O", 0.8962, 0.6995, 0.1799], ["Mg", 0.6661, 0.9167, 0.8218], ["O", 0.2921, 0.4163, 0.4985], ["Y", 0.1029, 0.414, 0.8663], ["O", 0.8044, 0.997, 0.5434], ["O", 0.0699, 0.5882, 0.8002], ["O", 0.2978, 0.5813, 0.7687], ["Y", 0.4148, 0.731, 0.7275], ["O", 0.4837, 0.3295, 0.321], ["Y", 0.1578, 0.6292, 0.6136], ["O", 0.3921, 0.6233, 0.5547], ["Mg", 0.127, 0.4371, 0.1259], ["N", 0.1937, 0.6424, 0.4182], ["Mg", 0.3264, 0.7723, 0.4748], ["Mg", 0.4531, 0.8657, 0.9696], ["Y", 0.6743, 0.4136, 0.7099], ["O", 0.8642, 0.1082, 0.2777], ["O", 0.4954, 0.4977, 0.0096], ["N", 0.8458, 0.0844, 0.8295], ["Mg", 0.3773, 0.2867, 0.4368], ["Mg", 0.4834, 0.0954, 0.0797], ["O", 0.2453, 0.3358, 0.7421], ["O", 0.3748, 0.1653, 0.9536], ["O", 0.7382, 0.7284, 0.5032], ["O", 0.3404, 0.0289, 0.7036], ["O", 0.5528, 0.5733, 0.7387], ["Mg", 0.7895, 0.7394, 0.3333], ["Y", 0.6018, 0.6387, 0.9405], ["O", 0.1284, 0.0048, 0.3565], ["N", 0.2447, 0.3837, 0.0065], ["O", 0.6614, 0.8317, 0.2812], ["Y", 0.1864, 0.0291, 0.5397], ["Y", 0.9505, 0.2494, 0.1582], ["O", 0.3445, 0.9485, 0.4579], ["Mg", 0.691, 0.8624, 0.6007], ["Mg", 0.0463, 0.6784, 0.092], ["Mg", 0.2462, 0.6601, 0.2287], ["O", 0.9012, 0.6005, 0.3867], ["O", 0.545, 0.7636, 0.0809], ["O", 0.0777, 0.117, 0.1495], ["Y", 0.3949, 0.4539, 0.6689], ["O", 0.1342, 0.974, 0.9251], ["O", 0.0403, 0.1833, 0.5681], ["Mg", 0.7472, 0.1107, 0.6648], ["Mg", 0.6445, 0.9044, 0.1226], ["O", 0.5497, 0.7926, 0.8446], ["Mg", 0.8653, 0.6262, 0.5432], ["Y", 0.8852, 0.2078, 0.453], ["O", 0.3501, 0.5172, 0.214], ["O", 0.8279, 0.533, 0.678], ["O", 0.0624, 0.4451, 0.5708], ["Y", 0.9057, 0.6835, 0.7863], ["O", 0.9531, 0.3433, 0.3279], ["N", 0.581, 0.0107, 0.9516], ["O", 0.7153, 0.5298, 0.1122], ["O", 0.7885, 0.6485, 0.9267], ["O", 0.3171, 0.1329, 0.2064], ["O", 0.2493, 0.1903, 0.4698], ["O", 0.5544, 0.4246, 0.5543], ["Mg", 0.9259, 0.893, 0.6121], ["Mg", 0.9728, 0.9472, 0.8682], ["Mg", 0.8489, 0.2575, 0.8962], ["Mg", 0.7552, 0.0632, 0.9844], ["O", 0.9787, 0.301, 0.7903], ["O", 0.7143, 0.3923, 0.3026], ["O", 0.334, 0.9443, 0.0765], ["O", 0.3619, 0.7706, 0.2957], ["N", 0.9678, 0.4175, 0.0484], ["O", 0.0839, 0.5686, 0.224], ["O", 0.3024, 0.8081, 0.8757], ["Mg", 0.1756, 0.1678, 0.307], ["Mg", 0.5204, 0.7457, 0.2521], ["O", 0.9892, 0.7298, 0.5958], ["Y", 0.0358, 0.7292, 0.3497], ["Mg", 0.5761, 0.3549, 0.9566], ["Y", 0.5811, 0.6272, 0.53], ["Mg", 0.3396, 0.3122, 0.8805], ["Y", 0.3539, 0.3162, 0.1687], ["Y", 0.7317, 0.9905, 0.3614], ["Y", 0.4833, 0.1104, 0.8071], ["O", 0.5371, 0.604, 0.348], ["O", 0.8029, 0.84, 0.735]]}, "structure_after_r2scan": {"lattice_angstrom": [[11.366, -0.044, -0.139], [-0.044, 11.937, 0.054], [-0.139, 0.054, 11.464]], "sites_fractional": [["O", 0.1261, 0.823, 0.1898], ["Mg", 0.1789, 0.8418, 0.0119], ["O", 0.6809, 0.1706, 0.4064], ["O", 0.7923, 0.2091, 0.066], ["Mg", 0.3665, 0.5535, 0.4039], ["O", 0.5964, 0.0478, 0.2058], ["Mg", 0.9205, 0.3993, 0.6488], ["Y", 0.5638, 0.4834, 0.2228], ["O", 0.6019, 0.0126, 0.6859], ["Mg", 0.3357, 0.5294, 0.039], ["Y", 0.293, 0.9388, 0.2676], ["O", 0.8189, 0.9304, 0.0757], ["N", 0.7836, 0.2878, 0.5993], ["Y", 0.8631, 0.5, 0.2353], ["O", 0.5007, 0.3112, 0.8077], ["O", 0.0175, 0.7589, 0.9457], ["O", 0.7312, 0.3865, 0.8896], ["O", 0.5315, 0.8085, 0.5986], ["Mg", 0.455, 0.955, 0.5934], ["Mg", 0.1832, 0.6702, 0.8766], ["O", 0.5257, 0.2639, 0.0863], ["O", 0.2488, 0.795, 0.6358], ["O", 0.0548, 0.9743, 0.67], ["O", 0.9162, 0.8684, 0.3745], ["O", 0.2152, 0.6468, 0.046], ["Mg", 0.8602, 0.7784, 0.0305], ["Y", 0.6613, 0.2195, 0.2172], ["Y", 0.2087, 0.0875, 0.0173], ["Mg", 0.2081, 0.9141, 0.7633], ["Mg", 0.9859, 0.1603, 0.719], ["Y", 0.1212, 0.4521, 0.3822], ["Mg", 0.8211, 0.493, 0.9827], ["O", 0.1713, 0.3218, 0.2469], ["Mg", 0.6525, 0.3232, 0.455], ["Mg", 0.1764, 0.3075, 0.5838], ["Y", 0.9795, 0.9674, 0.2196], ["O", 0.9014, 0.7035, 0.1764], ["Mg", 0.6511, 0.9084, 0.8326], ["O", 0.2912, 0.4221, 0.495], ["Y", 0.1153, 0.42, 0.8546], ["O", 0.8032, 0.9977, 0.5469], ["O", 0.0586, 0.5844, 0.7923], ["O", 0.288, 0.5774, 0.7769], ["Y", 0.4067, 0.724, 0.7348], ["O", 0.4879, 0.3273, 0.3144], ["Y", 0.1538, 0.6274, 0.6105], ["O", 0.3954, 0.6239, 0.5586], ["Mg", 0.1264, 0.4327, 0.12], ["N", 0.1946, 0.6413, 0.4133], ["Mg", 0.3226, 0.772, 0.475], ["Mg", 0.4402, 0.8594, 0.9749], ["Y", 0.6679, 0.4042, 0.7104], ["O", 0.8694, 0.1069, 0.2871], ["O", 0.498, 0.4976, 0.0162], ["N", 0.8503, 0.1045, 0.8261], ["Mg", 0.4021, 0.3029, 0.4554], ["Mg", 0.4743, 0.0921, 0.0789], ["O", 0.2493, 0.3353, 0.7391], ["O", 0.3622, 0.1533, 0.9408], ["O", 0.7465, 0.7428, 0.5184], ["O", 0.3388, 0.0221, 0.7007], ["O", 0.5533, 0.5636, 0.7328], ["Mg", 0.7889, 0.7479, 0.3432], ["Y", 0.6052, 0.6399, 0.9614], ["O", 0.1344, 0.0145, 0.3542], ["N", 0.2494, 0.3823, 0.0046], ["O", 0.6642, 0.8407, 0.2871], ["Y", 0.1987, 0.0425, 0.5394], ["Y", 0.9544, 0.2495, 0.1636], ["O", 0.3475, 0.943, 0.4583], ["Mg", 0.7016, 0.8727, 0.6147], ["Mg", 0.0451, 0.6611, 0.0882], ["Mg", 0.2533, 0.6605, 0.2253], ["O", 0.8854, 0.6074, 0.3829], ["O", 0.5437, 0.7646, 0.0903], ["O", 0.0713, 0.1122, 0.142], ["Y", 0.3924, 0.4559, 0.6733], ["O", 0.1156, 0.9721, 0.9064], ["O", 0.0496, 0.1908, 0.5644], ["Mg", 0.7484, 0.1112, 0.6666], ["Mg", 0.6444, 0.9097, 0.1221], ["O", 0.5426, 0.7829, 0.856], ["Mg", 0.8664, 0.6274, 0.5414], ["Y", 0.8888, 0.2145, 0.4523], ["O", 0.3521, 0.5164, 0.2214], ["O", 0.8141, 0.5362, 0.6693], ["O", 0.062, 0.449, 0.5662], ["Y", 0.9015, 0.6877, 0.7823], ["O", 0.9532, 0.3468, 0.331], ["N", 0.576, 0.006, 0.9552], ["O", 0.7137, 0.5304, 0.1124], ["O", 0.7934, 0.6525, 0.9308], ["O", 0.3201, 0.1278, 0.1958], ["O", 0.2693, 0.1986, 0.469], ["O", 0.532, 0.3846, 0.5568], ["Mg", 0.9422, 0.8909, 0.5558], ["Mg", 0.9513, 0.9592, 0.8235], ["Mg", 0.8573, 0.2689, 0.9035], ["Mg", 0.7617, 0.0672, 0.9814], ["O", 0.9822, 0.3126, 0.7864], ["O", 0.7151, 0.3897, 0.3039], ["O", 0.3189, 0.9393, 0.0714], ["O", 0.3653, 0.7708, 0.2987], ["N", 0.9643, 0.4099, 0.0457], ["O", 0.0777, 0.558, 0.2225], ["O", 0.2895, 0.8039, 0.8761], ["Mg", 0.1904, 0.1672, 0.3058], ["Mg", 0.5261, 0.7477, 0.2615], ["O", 0.9894, 0.7285, 0.5968], ["Y", 0.0348, 0.7204, 0.337], ["Mg", 0.5787, 0.3593, 0.9606], ["Y", 0.5899, 0.6398, 0.5488], ["Mg", 0.3423, 0.3037, 0.8829], ["Y", 0.3536, 0.3098, 0.1699], ["Y", 0.7253, 0.0004, 0.3645], ["Y", 0.4833, 0.1086, 0.8072], ["O", 0.5492, 0.6078, 0.3596], ["O", 0.8067, 0.8535, 0.7659]]}, "run_times": ["r²SCAN and HSE06 on the channel's crystal in our DFT code (4 atoms): 11 s on 16 vCPUs (Intel Xeon).", "melt, quench and vibrations of the glass with PET-MAD, 6 runs (118 atoms): 2,287 to 2,419 s each on 4 vCPUs (AMD EPYC).", "r²SCAN relaxation of the glass in our DFT code, 6 runs (118 atoms): 241 to 611 s each on 16 vCPUs (Intel Xeon).", "levels of the glass in our DFT code, once with HSE06 and twice with dielectric-dependent PBE0, 6 runs (118 atoms): 428 to 730 s each on 16 vCPUs (Intel Xeon).", "melt and quench of the insulator on the channel with PET-MAD, 10 runs (299 atoms): 1,150 to 1,683 s each on 16 vCPUs (AMD EPYC).", "r²SCAN relaxation of the stack in our DFT code, 10 runs (389 atoms): 443 to 1,243 s each on 16 vCPUs (Intel Xeon)."]}